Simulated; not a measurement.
{"fragment": "OH", "formula": "HO", "covered_by": "PhEt*, 3 in the cell, or 1.7 a nm²", "abbreviations": {"PhEt": "ethylbenzene, C8H10"}, "face": "Mo(110)", "about": "Part of a network of reactions for the thermal atomic layer deposition of Mo on itself. The slab was cut from the crystal at rev-vdW-DF2's lattice (a = 3.149 Å), and is 6.7 Å thick, with its lowest 50% of atoms held. In rev-vdW-DF2's tests of this slab with Cl, CO and an adatom, a finer k-mesh than the energies' moved an energy of adsorption by up to 0.03 eV (1.5%), a wider cell (where the site was the same) by 0.02 eV (0.8%), and more held layers by 0.02 eV (0.9%), where the percentages are of those energies' mean size. ", "method": "Plane-wave PAW DFT in our DFT code. rev-vdW-DF2 made the structures and vibrations, from starts that learned potentials proposed, and r²SCAN+rVV10, optB88-vdW and RPBE are single points on those structures. optB88-vdW is close kin to rev-vdW-DF2, so their agreement shows little. RPBE has no dispersion, so it binds large fragments too weakly, to the slab and to each other. A star marks what is adsorbed. Energies are electronic, with no zero-point energy unless they say so. PET-MAD ran with D3 dispersion. The slab is Mo100, with its lowest 50 atoms held, in a cell of 1.75 nm² by 25 Å, with a dipole correction. Its k-mesh is 2×2 shifted for structures and 3×3 for energies, which are extrapolated from a Gaussian smearing of 0.2 eV. Each energy had a search for lower electronic states. rev-vdW-DF2's also tested for a magnet, and the other methods have spin only where it found one. In a bond or a structure the slab's atoms are marked (s) and the layer's (l), and z is from the slab's highest atom under the layer alone. Atoms count as bonded within 1.22 times the sum of their covalent radii plus 0.1 Å, and hollows of different stacking aren't told apart. Wavenumbers are with the slab held still, so by the reduced mass the stretch of a bond to one of its atoms is too low, by up to about half where that atom is much the lighter. The layer is held still too, so the stretch of a heavy atom's bond to one of its light atoms can be several times too low. The layer's copies are spectators, and whatever the equation names is added to them. Every structure has that same count, which stay whole on the slab but are arranged anew, and its energy is taken against the layer alone, as its own search arranged it, which needn't be the lowest way. What is added can squeeze the spectators into the rest of a small cell, which can cost more than on a wide face at this coverage. Only a metal atom that is added, bare or in a complex, may bond to spectators, and not if one of its ligands is their like. Any other bond to one counts as another species, and so as another step. Whether such a layer would form, or last at a process's temperature, isn't tested here.", "the_layer_alone_in_rev-vdW-DF2": {"copies_by_their_bonds": {"C to 1 Mo (×3); C to 2 Mo (×2); C to 3 Mo": 3}}, "known_errors": ["Against 9 binding energies of H, O and small molecules on Ru, Rh and Ir, derived from measurements, the mean absolute error was 0.33 eV (29% of the mean size) in rev-vdW-DF2, 0.49 (43%) in r²SCAN+rVV10, 0.33 (29%) in optB88-vdW and 0.29 (25%) in RPBE. In rev-vdW-DF2, all of them were too strong. RPBE's error is mostly that of NH₃ and two alkanes, which it binds too weakly or not at all. In rev-vdW-DF2, 7 differences between them of over 0.2 eV (0.61 on average) were 25% off, and 100% had the right sign. So rev-vdW-DF2 missed our pass mark (0.2 eV and 25%, with differences under 50% off and 85% right in sign). Trends between faces are barely tested. No measured case had a halogen, a precursor or a large ligand, or was on Mo or a compound.", "That check is of clean faces. Among spectators only two values were checked, water's binding among O on Ru and CO's barrier to burning among O on Rh (with 0.44 of a layer, against the measured 0.5), and the mean absolute error was 0.18 eV (20% of the mean size) in rev-vdW-DF2, 0.33 (37%) in r²SCAN+rVV10, 0.18 (21%) in optB88-vdW and 0.27 (30%) in RPBE. These are too few for a pass.", "A lower arrangement may exist. A fragment that is no step's reactant has seldom had such a start.", "Of 161 random states and tops on covered faces, a search twice as long from another seed found one lower by over 0.1 eV for 29 (18%), by 1.12 eV at most, and only a higher one for 25. It found one for 1 of the 2 that had none.", "In 14 random cases with no spin in the narrower cells, VASP's r²SCAN+rVV10 gave the saddles' heights over their two ends within 0.008 eV of this program's on average (1.0% of their mean size), and 0.04 eV at worst."], "search": "The learned potential PET-MAD relaxed 73 starts, and then 32 changes to the lowest. Some were set aside, as a spectator broke up (6 starts). Another learned potential relaxed the lowest again. DFT relaxed 4 of the proposed structures.", "reaction": "H2O(g) → OH* + 0.5 H2(g)", "its_energy_eV": {"covered": {"rev-vdW-DF2": -1.23, "r²SCAN+rVV10": -1.36, "optB88-vdW": -1.3, "RPBE": -0.58, "range": "0.78 eV, 70% of their mean size (0.13 eV without RPBE)", "signs": "agree"}, "clean": {"rev-vdW-DF2": -1.41, "r²SCAN+rVV10": -1.56, "optB88-vdW": -1.47, "RPBE": -0.88}}, "rise_from_the_clean_face_eV": {"rev-vdW-DF2": 0.18, "r²SCAN+rVV10": 0.2, "optB88-vdW": 0.17, "RPBE": 0.3, "range": "0.13 eV, 61% of their mean size (0.03 eV without RPBE)", "signs": "agree"}, "in_rev-vdW-DF2": {"bonded": "O to 3 Mo", "bonded_on_the_clean_face": "O to 3 Mo", "bonds_to_the_slab_Å": {"O1–Mo(s)": [2.15, 2.25, 2.29]}, "own_bonds_Å": {"O1–H2": 0.97}, "bader_charge_e": -0.66, "bader_charges_e": {"O1": -1.21, "H2": 0.55}, "work_function_eV": {"the_layer_alone": 3.58, "with_it": 3.46}, "wavenumbers_cm-1": "213 245 390 501 557 3575", "to_the_nearest_spectators_Å": ["H2–H(l) 2.59", "O1–H(l) 3.02", "H2–H(l) 3.11"], "structure_Å": "O1 0.00 0.00 1.34; H2 0.08 -0.11 2.31; Mo(s) -1.53 -0.76 -0.12; Mo(s) 1.27 -0.87 -0.16; Mo(s) 0.28 1.73 -0.13; H(l) -0.81 -2.53 2.56; H(l) 0.47 2.77 2.47; H(l) 3.11 -0.75 2.60"}, "notes": ["Some of the clean face's values are from a cell of another width."], "run_times": ["a search for a fragment's layers with the learned potential PET-MAD (226 atoms): 3,383 s on 16 vCPUs (AMD EPYC).", "anneals by molecular dynamics, and relaxations with a learned potential, and not DFT (154 atoms): 136 s on one shared H100.", "relaxations with a learned potential, and not DFT, 2 runs (154 to 156 atoms): 2 s each on one shared H100.", "rev-vdW-DF2 relaxation of a slab in our DFT code, 9 runs (154 to 156 atoms): 256 to 1,941 s each on 16 vCPUs (AMD EPYC, Intel Xeon).", "a run of our DFT code that needed more memory, 2 runs (154 to 156 atoms): 186 to 357 s each on 16 vCPUs (AMD EPYC).", "rev-vdW-DF2 single point on a slab in our DFT code, with a search for lower electronic states, 2 runs (154 to 156 atoms): 259 to 458 s each on 32 vCPUs (AMD EPYC, Intel Xeon).", "a search for a fragment's poses with the learned potential PET-MAD (102 atoms): 209 s on 16 vCPUs (Intel Xeon).", "a search for a fragment's poses among spectators with the learned potential PET-MAD (156 atoms): 560 s on 16 vCPUs (AMD EPYC).", "rev-vdW-DF2 single point on a slab in our DFT code, with a search for lower electronic states, 2 runs (154 atoms): 61 to 548 s each on 16 vCPUs (AMD EPYC).", "r²SCAN+rVV10 single point on a slab in our DFT code, with a search for lower electronic states, 2 runs (154 to 156 atoms): 332 to 379 s each on 16 vCPUs (AMD EPYC).", "optB88-vdW single point on a slab in our DFT code, with a search for lower electronic states, 2 runs (154 to 156 atoms): 117 to 143 s each on 16 vCPUs (AMD EPYC).", "RPBE single point on a slab in our DFT code, with a search for lower electronic states, 2 runs (154 to 156 atoms): 88 to 328 s each on 16 vCPUs (AMD EPYC).", "rev-vdW-DF2 force constants of an adsorbate by finite differences in our DFT code (156 atoms): 480 s on 16 vCPUs (AMD EPYC)."]}